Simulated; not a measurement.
{"formula": "ScHf3Ni12", "space_group": "P4/mmm", "property": "plasma frequency and Fermi velocity", "method": {"name": "r²SCAN", "program": "The DFT code and BoltzTraP2 26.3.1", "known_error": "In our tests on 28 metals, its plasma frequencies missed the measured ones by 13% in the median and were mostly too high, most of all in the magnets Fe and FeSn, at 1.7 and 2.6 times the measured."}, "notes": ["BoltzTraP2 interpolated the bands from 11934 irreducible k-points. The sums over the Fermi surface are at 300 K, without spin–orbit coupling. The plasma frequency is Drude's, unscreened. All electrons are taken to have one mean free path λ, which isn't calculated. Correlations that make electrons heavier are left out."], "values": {"plasma_frequency_eV": 3.01, "rms_fermi_velocity_1e5_m_per_s": 4.17, "resistivity_times_mean_free_path_1e-16_ohm_m2": 32.8, "lowest_plasma_frequency_eV": 2.78, "highest_plasma_frequency_eV": 3.13, "resistivity_times_mean_free_path_along_best_axis_1e-16_ohm_m2": 30.6, "resistivity_times_mean_free_path_along_worst_axis_1e-16_ohm_m2": 38.3}, "structure": {"cell": {"a": 3.684, "c": 14.763}, "sites": [["Sc", "1a", 0, 0, 0], ["Hf", "1b", 0, 0, 0.5], ["Hf", "2g", 0, 0, 0.2477], ["Ni", "1c", 0.5, 0.5, 0], ["Ni", "1d", 0.5, 0.5, 0.5], ["Ni", "2h", 0.5, 0.5, 0.251], ["Ni", "4i", 0, 0.5, 0.1251], ["Ni", "4i", 0, 0.5, 0.375]], "relaxed_in": "r²SCAN", "starting_structure": "a calculated one from the Alexandria database"}, "ground_state": {"method": "r²SCAN", "program": "dft", "energy_above_hull_meV_per_atom": 16, "magnetic_order": "none"}, "notes_on_the_results": {"notes": ["The plasma frequency is 3.13 eV in the ab plane and 2.78 along c, with a root mean square of 3.01. On their own k-mesh, these sums have 0.25 states per eV and atom at the Fermi level.", "The resistivity times λ is 30.6 × 10⁻¹⁶ Ω m² in the ab plane and 38.3 along c, with a harmonic mean of 32.8."]}, "run_times": {"this_property": ["r²SCAN single point with band energies, 40 runs (16 atoms, 256 k-points): from 8 s (bands at 56 k-points) to 2.1 min (bands at 628 k-points) on 16 vCPUs, summing to 26 min.", "BoltzTraP2, band interpolation and Boltzmann transport, 5 runs (16 atoms, 11 bands): from 10 s (110 irreducible k-points) to 28 s (1,710 irreducible k-points) on 4 vCPUs (AMD EPYC), summing to 74 s.", "BoltzTraP2, band interpolation and Boltzmann transport, 2 runs (16 atoms, 11 bands): 96 s (4,407 irreducible k-points) and 13 min (11,934 irreducible k-points) on 32 vCPUs (Intel Xeon).", "Together these used 15 vCPU-hours."]}}